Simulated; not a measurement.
{"formula": "RuPdP", "space_group": "F-43m", "property": "relaxed structure and formation energy", "method": {"name": "r²SCAN", "program": "dft", "known_error": "On compounds other than oxides and halides in our tests, it missed measured formation enthalpies by 0.06 eV per atom and volumes by 1.6% on average. Its competing phases and elements may have used any of our builds. Put on one zero, their energies agreed within 0.13 meV per atom in nine of ten, but about one magnetic run in fifty ended in another state."}, "notes": ["A learned potential took the relaxation's first steps, and DFT finished it. No distortion of lower symmetry was looked for, except any that an order of spins or orbitals brings, so the crystal may be unstable against one.", "The hull is built from a list of measured and predicted phases of these elements, in the same method. Most of those were relaxed by a learned potential and then loosely by DFT, which in a few left the potential's cell as it was.", "In our tests the cohesive energies of 22 transition metals missed by 0.4 eV per atom on average, and a compound carries its elements' errors in proportion.", "The states at the Fermi level are averaged over about 0.1 eV.", "The formation energy is relative to hcp Ru, fcc Pd (ferromagnetic in r²SCAN, unlike the real metal; the moments lower that metal by about 10 meV per Pd atom) and black P (measured enthalpies usually start from red P or else from white P, which lies higher)."], "structure": {"cell": {"a": 5.558}, "sites": [["Ru", "4a", 0, 0, 0], ["Pd", "4b", 0.5, 0.5, 0.5], ["P", "4c", 0.25, 0.25, 0.25]], "relaxed_in": "r²SCAN", "before_relaxation": {"source": "a calculated one from the Alexandria database", "space_group": "F-43m", "cell": {"a": 5.602}, "sites": [["Ru", "4a", 0, 0, 0], ["Pd", "4b", 0.5, 0.5, 0.5], ["P", "4c", 0.25, 0.25, 0.25]]}}, "values": {"formation_energy_eV_per_atom": -0.524, "energy_above_hull_meV_per_atom": 61, "cohesive_energy_eV_per_atom": 5.12, "band_gap_eV": 0.0, "states_at_fermi_level_per_eV_per_atom": 0.37, "unenhanced_sommerfeld_coefficient_mJ_per_K2_per_mol_of_atoms": 0.88, "density_g_per_cm3": 9.23, "volume_Å3_per_atom": 14.31, "magnetic_order": "none", "dimensions_of_bonding": 3, "is_polar": false, "nearest_neighbours_Å": {"Pd–P": 2.41, "Ru–P": 2.41}, "neighbours": {"Ru": "4 P at 2.41 Å and 6 Pd at 2.78 Å [RuP₄ tetrahedron]", "Pd": "4 P at 2.41 Å and 6 Ru at 2.78 Å [PdP₄ tetrahedron]", "P": "4 Pd at 2.41 Å and 4 Ru at 2.41 Å [PPd₄Ru₄ cube]"}, "shortest_distances_of_other_pairs_Å": {"Ru–Ru": 3.93, "Pd–Pd": 3.93}, "lowest_mixture_of_other_formulas": [{"formula": "Ru3P2", "space_group": "P-3m1", "share_of_atoms": 0.556, "formation_energy_eV_per_atom": -0.557, "structure_is_from": "Alexandria"}, {"formula": "Pd3P", "space_group": "Pnma", "share_of_atoms": 0.444, "formation_energy_eV_per_atom": -0.509, "structure_is_from": "the Materials Project"}], "energy_above_that_mixture_meV_per_atom": 11}, "notes_on_the_results": {"notes": ["Through its 4 P, Ru shares edges with 6 Pd, and corners with 12 Ru (Ru–P–Ru 109°) and 4 Pd. Through its 4 P, Pd shares edges with 6 Ru, and corners with 4 Ru and 12 Pd (Pd–P–Pd 109°).", "The crystal lies 61 meV per atom above another structure of this formula, one from our own calculations in space group P4/nmm. That structure has a formation energy of −0.585 eV per atom and 14.6 Å³ per atom, and is listed with 6 atoms in its primitive cell. On its own mesh of k-points, that structure's gap is zero in r²SCAN.", "No lower state came from starting with parallel spins."]}, "run_times": {"relaxation_and_ground_state": ["The learned potential PET-MAD, first guess at the structure, which DFT may not use (3 atoms): 10 s on 4 vCPUs (AMD EPYC).", "r²SCAN single point, 4 runs (3 atoms): from 4 s (9×9×9 k-mesh, light settings) to 7 s (9×9×9 k-mesh, spin-polarised, light settings) on 4 vCPUs (AMD EPYC), summing to 22 s.", "r²SCAN relaxation, 2 runs (3 atoms, 4 steps): 7 s (1,024 k-points) and 16 s (17×17×17 k-mesh) on 4 vCPUs (AMD EPYC).", "r²SCAN single point with band energies (3 atoms, 1,024 k-points, bands at 177 k-points): 9 s on 4 vCPUs (AMD EPYC).", "Together these used 4.3 vCPU-minutes."]}}